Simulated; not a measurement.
{"formula": "U2O2Cl5", "space_group": "Cmmm", "property": "magnetic ordering temperature, exchange couplings and magnons", "method": {"name": "r²SCAN+U (U = 1 eV on uranium) fit to collinear orders' energies, with a classical Monte Carlo", "program": "The DFT code and UppASD 6.0.2", "known_error": "Our tests had too few crystals with such spins to give its error."}, "notes": ["These values belong to the calculated collinear order, which may well not be the real one, and another order would have others.", "The couplings are from the energies of collinear orders, with the relaxed crystal held. 15 runs were made, in cells of up to 18 atoms. The k-meshes have 48 to 105 points. The order's distortion, which is averaged out of the structure, is left out of these runs too. It lowers the calculated order, so the model can understate that order's stability and its ordering temperature.", "The Curie–Weiss temperature is much rougher than an ordering temperature, and can have the wrong sign where couplings compete.", "With the same couplings, quantum spins S would have mean-field and Curie–Weiss temperatures (S + 1)/S times as large as these classical ones.", "With a U the couplings and magnons may still be too strong. Classical spins order too low, which can hide that in the temperature.", "The remaining notes are on the crystal's structure and ground state.", "A real form can lie above another if it is made at high pressure or temperature. DFT can also misrank two forms, as r²SCAN puts rutile above anatase, and hcp Co above bcc.", "The ground state's moments on uranium are the spins alone, without the orbital moments that spin–orbit coupling brings. The real moments on uranium, and their order, may be quite different, or they may vanish.", "In our tests on UO₂, CeO₂ and CeF₃, the gap in r²SCAN+U was about 1 to 3 eV too narrow (against the measured gaps in Chen and Kaltsoyannis, J. Phys. Chem. C 126, 11426, 2022; Lukens et al., Chemical Science, 2023; and Itoh et al., Journal of Luminescence, 2009).", "r²SCAN+U can choose the wrong magnetic order, or give one to a crystal that really has none."], "caution": "Some of these results are doubtful; see the notes after them.", "values": {"neel_temperature_K": null}, "structure": {"cell": {"a": 8.469, "b": 13.901, "c": 4.114}, "sites": [["U", "4i", 0, 0.1991, 0], ["O", "4j", 0, 0.1993, 0.5], ["Cl", "2a", 0, 0, 0], ["Cl", "8p", 0.1892, 0.3602, 0]], "relaxed_in": "r²SCAN+U (U = 1 eV on uranium)", "starting_structure": "a calculated one from the Materials Project"}, "ground_state": {"method": "r²SCAN+U", "program": "dft", "energy_above_hull_meV_per_atom": 28, "magnetic_order": "antiferromagnetic"}, "notes_on_the_results": {"notes": ["The fit is too poor for any of the figures below to be given as a value. Such a misfit comes from couplings of more than two spins, from orbitals that are filled differently in different orders, or from longer couplings than could be fitted.", "They are fitted to E = −Σ J e·e over pairs of unit vectors, so a positive J favours parallel spins. There are 6 couplings, out to 8.1 Å, which take in those of longer bonds. Of the couplings, 5 are too small to tell from none, and taken as none. The fit misses the energies by 13 meV per spin, where those energies span 61 meV per spin. The spins are U 1.5 μB, by the orders' net moments. Spin–orbit coupling is left out, and the functional describes the f moments of U badly, so what follows may be far from the truth.", "The chief couplings in meV, each with the first atom's number of such neighbours and how their spins lie: U–U +13.6 (2 at 4.47 Å, half opposed).", "All of one atom's couplings add up to: U 0.00 meV. In such a sum each counts as positive where it favours this order. In the model, parallel spins lie 14 meV per spin below this order, with the structure held.", "Cooled in UppASD, the model ends in a spiral or canted state, 14 meV per spin below this order. In that state the U–U pairs at 4.47 Å that are opposed in this order have a mean cosine of +1.00. The gain is under twice what the fit misses its own energies by, so it doesn't show which state is really lower.", "In a classical Monte Carlo (UppASD) the cooled state orders at 2.7 K, against 105 K in mean field. That state isn't the collinear order that was calculated. Its couplings of over a twentieth of the strongest join the spins only into chains. The Monte Carlo's figure then rests on what little holds the order together, and on the shape of the sample that was simulated, so it isn't given as a value. Whether and where the real crystal orders would also depend on quantum fluctuations and on the anisotropy, which is left out. The Curie–Weiss temperature is +105 K.", "The remaining notes are on the crystal's structure and ground state.", "The crystal lies 28 meV per atom above another structure of this formula, one from our own calculations in space group C2/m.", "An order of the f orbitals shifts atoms by up to 0.04 Å, which is averaged out in the structure that is given."]}, "run_times": {"this_property": ["r²SCAN+U single point, 4 runs (18 atoms, 48 k-points, spin-polarised): 30 to 81 s each on 16 vCPUs (AMD EPYC), summing to 3.5 min.", "r²SCAN+U single point, 11 runs (spin-polarised): from 79 s (9 atoms, 105 k-points) to 13 min (18 atoms, 48 k-points) on 4 vCPUs (AMD EPYC), summing to 52 min.", "UppASD, classical Heisenberg Monte Carlo temperature scan with the model's ground state (4 spins and 4 couplings per cell, supercells of some thousands of spins): 42 s on 16 vCPUs (AMD EPYC).", "Together these used 4.6 vCPU-hours."]}}